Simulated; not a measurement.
{"formula": "Ag8SiS6", "space_group": "Pna2_1", "property": "each d shell's own U and V, and the gap and moments with them", "method": {"name": "linear response for U and V in r²SCAN, starting from the crystal as relaxed in r²SCAN", "program": "dft", "settings": {"element": "Ag"}, "run_in": "r²SCAN+U+V", "as_run": ["Linear response in the DFT code, in r²SCAN, gives this crystal no U. Ag has a full d shell, with every orbital at least 96% filled, and a full shell barely responds to a shift of its levels, so that a U from it would mean nothing."], "in_general": "U, the repulsion within a d shell, and V, that with the ligands' p shells, come from their occupations' response to shifted levels, self-consistently in r²SCAN, on the ground state's structure and magnetic order. A U belongs to its functional and orbitals, here the 2+ ions'. Gaps missed measured ones by 0.4 eV on average in chlorides, bromides and chalcogenides, and 1 in oxides. MnF₂'s is over 3 eV too narrow. The DFT code calculates the states, their responses and each U and V. Our own scripts take means, gaps and orbitals' shares from its outputs, and the middle of any V that it gives only as a range."}, "structure": {"cell": {"a": 15.084, "b": 7.463, "c": 10.571}, "sites": [["Ag", "4a", 0.0125, 0.0155, 0], ["Ag", "4a", 0.0611, 0.2333, 0.2249], ["Ag", "4a", 0.0684, 0.5717, 0.9063], ["Ag", "4a", 0.0888, 0.607, 0.5813], ["Ag", "4a", 0.1325, 0.2682, 0.7569], ["Ag", "4a", 0.2243, 1.0028, 0.9708], ["Ag", "4a", 0.2308, 0.8765, 0.5767], ["Ag", "4a", 0.2404, 0.6299, 0.7915], ["Si", "4a", 0.1233, 0.732, 0.2378], ["S", "4a", 0.0075, 0.7275, 0.1214], ["S", "4a", 0.1137, 0.8259, 0.7559], ["S", "4a", 0.1214, 0.502, 0.3589], ["S", "4a", 0.1204, 0.269, -0.0058], ["S", "4a", 0.1275, 0.9642, 0.3579], ["S", "4a", 0.236, 0.728, 0.1166]], "relaxed_in": "r²SCAN", "starting_structure": "a measured one from the Crystallography Open Database"}, "values": {"mean_U_by_linear_response_in_r²SCAN_in_eV": null, "mean_V_to_the_ligands_by_linear_response_in_r²SCAN_in_eV": null, "band_gap_by_r²SCAN+U+V_in_eV": null, "band_gap_by_r²SCAN+U_with_its_own_U_and_no_V_in_eV": null, "largest_moment_of_an_atom_by_r²SCAN+U+V_in_μB": null}, "notes_on_the_results": {"notes": ["Linear response in the DFT code, in r²SCAN, gives this crystal no U. Ag has a full d shell, with every orbital at least 96% filled, and a full shell barely responds to a shift of its levels, so that a U from it would mean nothing."]}, "run_times": {"this_calculation": ["r²SCAN+U+V ground state (60 atoms, 4 k-points): 38 s on 60 vCPUs (Intel Xeon)."]}}